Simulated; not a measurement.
{"formula": "C2H3KN4O4", "space_group": "P2_1/c", "property": "Bader charges", "method": {"name": "r²SCAN+rVV10, with Bader's analysis of the density", "program": "our DFT code", "known_error": "In our tests on over 100 crystals, our DFT code's and VASP's mean charges of an element differed by 0.01 e in the median, and by about 0.3 e at most, in perchlorates, where our DFT code's match a calculation with all the electrons."}, "notes": ["Sites are numbered by element in the order of the structure's list, and are given only where an element's atoms differ by 0.05 e or more.", "A Bader charge is not an oxidation state: in a salt it's usually smaller, and in an alloy it also counts how the atoms share the space.", "Our own script averages the atoms' charges, and gives any maximum of the density on a bond between two like atoms of a non-metal or metalloid to those atoms.", "The remaining notes are on the crystal's structure and ground state.", "The gap in r²SCAN+rVV10 is typically 20 to 30% too narrow, by our tests."], "caution": "The crystal's structure or ground state is in some doubt; see the notes after the results.", "structure": {"cell": {"a": 6.953, "b": 12.956, "c": 6.817, "beta": 104.86}, "sites": [["K", "4e", 0.2042, 0.1414, 0.4315], ["C", "4e", 0.1899, 0.6566, 0.4979], ["C", "4e", 0.3634, 0.6229, 0.4231], ["O", "4e", 0.1495, 0.5321, 0.1844], ["O", "4e", 0.2952, 0.1261, 0.0225], ["O", "4e", 0.4378, 0.2068, 0.8172], ["O", "4e", 0.461, 0.526, 0.1815], ["N", "4e", 0.0988, 0.7428, 0.4478], ["N", "4e", 0.1377, 0.5882, 0.6251], ["N", "4e", 0.3281, 0.5586, 0.257], ["N", "4e", 0.4494, 0.1515, 0.9721], ["H", "4e", 0.0001, 0.5932, 0.649], ["H", "4e", 0.1674, 0.7163, 0.8577], ["H", "4e", 0.2039, 0.5184, 0.6375]], "relaxed_in": "r²SCAN+rVV10", "starting_structure": "a measured one from the Crystallography Open Database"}, "values": {"mean_charges_e": {"K": 0.89, "C": 1.12, "O": -0.56, "N": -0.55, "H": 0.44}, "charges_of_unlike_sites_e": {"C1": 1.36, "C2": 0.88, "O1": -0.58, "O2": -0.57, "O3": -0.58, "O4": -0.53, "N1": -1.28, "N2": -1.28, "N3": 0.19, "N4": 0.16, "H1": 0.48, "H2": 0.4, "H3": 0.46}, "mean_basin_volumes_Å3": {"K": 19.6, "C": 6.0, "O": 14.9, "N": 11.8, "H": 3.2}}, "ground_state": {"method": "r²SCAN+rVV10", "program": "our DFT code", "energy_above_hull_meV_per_atom": 574, "magnetic_order": "none"}, "notes_on_the_results": {"notes": ["The remaining notes are on the crystal's structure and ground state.", "Its volume ends 5% smaller than in the measured structure from which it began."]}, "run_times": {"this_property": ["Our DFT code, r²SCAN+rVV10 single point with Bader charges (56 atoms, 72 k-points): 42 s on 16 vCPUs (AMD EPYC)."]}}